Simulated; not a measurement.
{"material": "amorphous Hf₅₅Al₁₇Ti₁₅Sr₁₃ oxide", "family": "amorphous high-κ oxides", "design": {"base": "Hf", "second": "Ti", "second_percent": 15, "third": "Al", "third_percent": 17, "fourth": "Sr", "fourth_percent": 13, "nitrogen": 0}, "nominal_atomic_percent": {"Al": 6.1, "Hf": 19.75, "O": 64.09, "Sr": 4.67, "Ti": 5.39}, "method": "One cell of this glass, which learned potentials quenched from the melt and DFT then relaxed. One cell's values scatter about the glass's. Springs kept the hot anions from pairing. So fast a quench leaves more disorder than a real glass has, and the composition may really crystallise or unmix. VASP then calculated the cells in r²SCAN+rVV10 at one k-point, without spin. A cell counts as relaxed if no force is over 0.15 eV/Å. A learned potential proposes how the ions follow a strain or a field, and directions in which it slides are pinned. That can leave one cell's modulus a fifth too high. The moduli are Voigt's averages, an upper bound. Neighbours are counted within 1.32 times the cation's usual distance to its three nearest anions, and their means are over the cations. The mean bond length averages each kind of bond's median. The formation energy is from the elements' crystals and molecules, whose runs had their own cutoff and k-meshes, with no correction. The electrons' responses are plain r²SCAN's. The spectrum is of independent electrons on a finer mesh, with the empty bands raised by HSE06's shift. Tauc's line is fitted where α is 30,000 to 200,000 per cm, and no gap is given where it ends well below the cells' lowest transitions. The index is at 633 nm, from ε∞ in a finite field, with that spectrum's dispersion.", "check_against_measurements": {"summary": "Against measurements on dense films and bulk glasses of oxides and oxynitrides, this method's mean error, and its root-mean-square error in a change, were: density 1% low and 5% (45 cases); Young's modulus 18% low and 21% (29 cases); index 1% high and 3% (34 cases); dielectric constant κ 3% low and 37% (76 cases); Tauc gap 13% low and 23% (31 cases, and 1 with no value). Over amorphous materials of all sorts, they were 1% high and 2% for 50 bond lengths, and 1% high and 13% for 53 coordination numbers. No formation energy or thermal conductivity was compared.", "properties": {"density": {"bar": "met", "least_change_taken_as_resolved": "12%"}, "Young's modulus": {"bar": "missed, with an error in a change of 21% (23% among films), against a bar of 11% and 64% for predicting no change", "least_change_taken_as_resolved": "26%"}, "refractive index": {"bar": "missed, with an error in a change of 4.1% among films, against a bar of 3.5% and 19% for predicting no change", "least_change_taken_as_resolved": "7%"}, "dielectric constant κ": {"bar": "missed, with an error in a change of 37% (45% among films), against a bar of 15% and 90% for predicting no change", "least_change_taken_as_resolved": "57%"}, "Tauc gap": {"bar": "missed, with an error in a change of 23%, against a bar of 9% and 39% for predicting no change", "least_change_taken_as_resolved": "26%"}, "mean bond length": {"bar": "missed, with an error in a change of 2.7% among films, against a bar of 2% and 22% for predicting no change", "least_change_taken_as_resolved": "4%"}, "mean coordination number": {"bar": "missed, with an error in a change of 13% (15% among films), against a bar of 10% and 69% for predicting no change", "least_change_taken_as_resolved": "17%"}}}, "atoms_in_the_cell": {"Al": 6, "Hf": 19, "O": 63, "Sr": 4, "Ti": 6}, "density_g_per_cm3": 7.091, "youngs_modulus_gpa": 138.902, "mean_coordination": 6.2, "mean_bond_length_angstrom": 2.117, "formation_energy_ev_per_atom": -3.561, "bulk_modulus_gpa": 120.673, "shear_modulus_gpa": 53.091, "failures": [], "structure_from_the_learned_potential": {"cubic_cell_side_angstrom": 10.693, "positions_angstrom": {"Al": [[4.289, 6.338, 7.794], [5.512, 0.657, 1.037], [9.787, 10.267, 6.677], [0.345, 2.308, 7.33], [8.499, 1.465, 0.185], [8.981, 10.06, 9.136]], "Hf": [[1.58, 4.76, 8.684], [5.583, 8.606, 9.865], [9.467, 4.913, 0.177], [2.106, 3.746, 4.841], [8.792, 2.708, 5.107], [8.355, 8.508, 1.02], [3.155, 7.136, 4.799], [10.641, 2.818, 2.427], [0.514, 7.004, 2.058], [5.822, 9.793, 3.679], [9.0, 9.919, 3.82], [0.579, 10.378, 1.283], [6.487, 0.426, 8.236], [3.297, 8.53, 1.798], [3.834, 2.693, 7.685], [3.652, 4.957, 2.205], [6.6, 3.312, 2.44], [0.121, 7.016, 5.789], [5.577, 4.706, 5.557]], "O": [[8.226, 1.089, 9.2], [5.743, 2.228, 7.964], [3.125, 3.487, 9.404], [7.066, 5.002, 6.827], [1.843, 3.267, 6.854], [5.016, 9.686, 1.714], [9.478, 3.131, 6.981], [2.682, 6.396, 8.433], [0.634, 5.084, 10.304], [1.327, 1.827, 1.179], [8.098, 10.167, 7.373], [9.526, 2.834, 0.613], [5.437, 9.429, 7.992], [6.528, 5.172, 3.691], [1.883, 7.911, 3.37], [7.76, 4.882, 1.482], [8.83, 0.733, 5.169], [9.384, 10.506, 0.27], [10.057, 8.906, 2.323], [8.593, 3.077, 3.109], [0.2, 2.958, 4.498], [2.412, 10.485, 2.33], [7.852, 7.124, 2.747], [10.206, 9.104, 5.342], [4.145, 3.141, 5.654], [2.259, 6.13, 1.523], [0.406, 0.766, 6.588], [0.196, 5.462, 7.356], [5.749, 1.05, 2.92], [6.906, 1.974, 0.873], [4.597, 6.874, 2.464], [3.754, 5.157, 4.232], [5.59, 6.851, 8.805], [5.298, 0.319, 5.349], [7.825, 8.863, 9.758], [10.28, 0.762, 2.823], [1.535, 5.644, 5.07], [1.363, 0.043, 10.144], [7.348, 9.073, 4.687], [1.367, 8.518, 0.864], [6.566, 7.471, 0.629], [4.564, 4.638, 7.519], [8.938, 4.842, 5.075], [5.38, 4.736, 1.139], [3.06, 1.013, 8.434], [9.623, 6.942, 0.63], [9.041, 6.896, 6.77], [4.536, 3.074, 2.806], [0.723, 2.56, 9.036], [2.041, 3.552, 2.718], [4.759, 6.72, 6.089], [10.347, 9.486, 8.23], [8.572, 4.942, 9.085], [1.932, 8.0, 6.166], [3.905, 1.491, 0.719], [4.108, 8.833, 4.138], [2.995, 1.558, 4.173], [7.576, 9.909, 2.304], [6.574, 2.896, 4.777], [3.756, 8.381, 10.524], [5.874, 0.011, 10.123], [10.111, 6.768, 3.88], [10.308, 4.933, 2.231]], "Sr": [[6.207, 4.435, 9.386], [1.877, 8.751, 8.899], [1.851, 10.222, 4.876], [6.942, 7.96, 6.776]], "Ti": [[4.908, 1.803, 4.499], [6.345, 6.29, 1.984], [8.933, 5.114, 7.239], [8.775, 5.508, 3.386], [2.921, 1.713, 2.237], [2.121, 1.646, 9.882]]}}, "structure_relaxed_by_dft": {"cubic_cell_side_angstrom": 10.678, "positions_angstrom": {"Al": [[4.289, 6.329, 7.791], [5.51, 0.636, 1.041], [9.772, 10.264, 6.651], [0.347, 2.304, 7.326], [8.492, 1.464, 0.185], [8.95, 10.057, 9.106]], "Hf": [[1.578, 4.752, 8.675], [5.564, 8.6, 9.863], [9.454, 4.917, 0.175], [2.111, 3.73, 4.824], [8.782, 2.717, 5.108], [8.351, 8.504, 1.011], [3.14, 7.112, 4.804], [10.632, 2.826, 2.423], [0.505, 7.006, 2.061], [5.806, 9.752, 3.667], [8.995, 9.91, 3.814], [0.58, 10.369, 1.281], [6.459, 0.422, 8.212], [3.278, 8.487, 1.785], [3.817, 2.692, 7.665], [3.648, 4.944, 2.194], [6.602, 3.316, 2.433], [0.113, 6.997, 5.781], [5.56, 4.702, 5.545]], "O": [[8.195, 1.094, 9.187], [5.73, 2.23, 7.925], [3.127, 3.481, 9.399], [7.062, 4.985, 6.81], [1.838, 3.272, 6.844], [5.014, 9.638, 1.688], [9.471, 3.128, 6.979], [2.683, 6.379, 8.423], [0.644, 5.071, 10.308], [1.331, 1.822, 1.184], [8.078, 10.164, 7.349], [9.515, 2.836, 0.613], [5.408, 9.405, 7.981], [6.532, 5.167, 3.693], [1.873, 7.904, 3.374], [7.756, 4.882, 1.481], [8.835, 0.739, 5.169], [9.373, 10.491, 0.263], [10.046, 8.9, 2.32], [8.584, 3.1, 3.111], [0.199, 2.954, 4.487], [2.416, 10.463, 2.329], [7.845, 7.117, 2.732], [10.199, 9.093, 5.325], [4.142, 3.135, 5.637], [2.271, 6.16, 1.535], [0.421, 0.769, 6.572], [0.198, 5.452, 7.347], [5.693, 1.015, 2.909], [6.905, 1.953, 0.897], [4.593, 6.851, 2.459], [3.743, 5.146, 4.224], [5.588, 6.833, 8.809], [5.286, 0.301, 5.338], [7.801, 8.857, 9.734], [10.246, 0.774, 2.806], [1.524, 5.63, 5.058], [1.37, 0.039, 10.132], [7.341, 9.058, 4.68], [1.351, 8.508, 0.858], [6.557, 7.475, 0.639], [4.555, 4.63, 7.502], [8.951, 4.851, 5.08], [5.384, 4.718, 1.14], [3.07, 1.005, 8.423], [9.608, 6.938, 0.622], [9.032, 6.896, 6.787], [4.547, 3.078, 2.823], [0.731, 2.552, 9.028], [2.042, 3.56, 2.7], [4.753, 6.709, 6.082], [10.323, 9.486, 8.208], [8.549, 4.928, 9.081], [1.92, 7.983, 6.169], [3.909, 1.483, 0.727], [4.098, 8.8, 4.127], [2.972, 1.58, 4.174], [7.563, 9.907, 2.298], [6.573, 2.884, 4.771], [3.727, 8.357, 10.497], [5.857, 0.013, 10.107], [10.082, 6.78, 3.873], [10.295, 4.939, 2.23]], "Sr": [[6.19, 4.414, 9.37], [1.871, 8.742, 8.859], [1.866, 10.198, 4.878], [6.934, 7.948, 6.775]], "Ti": [[4.92, 1.797, 4.491], [6.338, 6.283, 1.974], [8.919, 5.111, 7.242], [8.76, 5.504, 3.389], [2.922, 1.698, 2.241], [2.13, 1.637, 9.871]]}}, "run_times": ["melt and quench on the learned potential PET-MAD-S 1.6 (with VASP's single points, to correct its pressure), 6 runs (98 to 100 atoms): 7,037 to 9,686 s each on 4 vCPUs (AMD EPYC).", "r²SCAN+rVV10 relaxation in VASP, 6 runs (98 to 100 atoms): 586 to 8,163 s each on 16 vCPUs (AMD EPYC).", "r²SCAN response to a field in VASP, 4 runs (98 to 100 atoms): 1,034 to 1,722 s each on 16 vCPUs (AMD EPYC, Intel Xeon).", "r²SCAN+rVV10 force constants in VASP, 4 runs (98 to 100 atoms): 625 to 1,190 s each on 16 vCPUs (AMD EPYC, Intel Xeon).", "r²SCAN+rVV10 elastic constants in VASP, 5 runs (98 to 100 atoms): 1,318 to 1,570 s each on 16 vCPUs (AMD EPYC).", "HSE06 levels in VASP, 4 runs (98 to 100 atoms): 182 to 330 s each on 16 vCPUs (AMD EPYC, Intel Xeon).", "r²SCAN optical spectrum in VASP, 4 runs (98 to 100 atoms): 807 to 947 s each on 16 vCPUs (AMD EPYC).", "r²SCAN+rVV10 elastic constants in VASP, with no result: 1,340 s on 16 vCPUs (AMD EPYC)."]}